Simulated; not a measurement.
{"formula": "Sr3Mn2FeO9", "space_group": "P-3m1", "property": "Raman spectrum", "method": {"name": "harmonic modes at Γ, from force constants by displacements in r²SCAN+U", "program": "The DFT code, with our own scripts for the modes and their symmetries", "known_error": "In our tests on 8 metals, half of 23 measured Raman lines were met within 2.1%, but three were 13 to 15% off."}, "notes": ["Only a few kinds of bond are examined in naming a mode's motion, so it may also stretch others.", "The lines' areas aren't calculated.", "Scattering by magnons is left out.", "The k-points can move a metal's low modes far: in our tests a denser mesh raised one by half in one metal, and made a large imaginary one real in another.", "The remaining notes are on the crystal's structure and ground state.", "r²SCAN+U can choose the wrong magnetic order, or give one to a crystal that really has none."], "caution": "Some of these results are doubtful; see the notes after them.", "structure": {"cell": {"a": 5.448, "c": 6.678}, "sites": [["Sr", "1a", 0, 0, 0], ["Sr", "2d", "1/3", "2/3", 0.332], ["Mn", "2d", "1/3", "2/3", 0.8326], ["Fe", "1b", 0, 0, 0.5], ["O", "3e", 0.5, 0, 0], ["O", "6i", 0.1706, 0.8294, 0.6716]], "relaxed_in": "r²SCAN+U (U = 1.7 eV on Mn and 2.5 eV on Fe)", "starting_structure": "a calculated one from the Alexandria database"}, "values": {"lines_allowed_by_symmetry": 9, "strongest_line_cm-1": null, "strongest_line_percent_of_area": null, "strongest_line_efficiency_1e-9_per_cm_per_sr": null, "total_efficiency_1e-9_per_cm_per_sr": null, "lines": [{"frequency_cm-1": 132, "symmetry": "A1g", "kinetic_energy_and_motion": "Sr 99%"}, {"frequency_cm-1": 137, "symmetry": "Eg", "kinetic_energy_and_motion": "Sr 90%"}, {"frequency_cm-1": 184, "symmetry": "Eg", "kinetic_energy_and_motion": "O 82%"}, {"frequency_cm-1": 315, "symmetry": "A1g", "kinetic_energy_and_motion": "Mn 78%, O 21%"}, {"frequency_cm-1": 338, "symmetry": "Eg", "kinetic_energy_and_motion": "Mn 63%, O 37%"}, {"frequency_cm-1": 398, "symmetry": "Eg", "kinetic_energy_and_motion": "O 86%"}, {"frequency_cm-1": 430, "symmetry": "A1g", "kinetic_energy_and_motion": "O 82%, Mn 17%"}, {"frequency_cm-1": 529, "symmetry": "Eg", "kinetic_energy_and_motion": "O 88%; stretches Mn–O and Fe–O"}, {"frequency_cm-1": 668, "symmetry": "A1g", "kinetic_energy_and_motion": "O 97%; stretches Mn–O and Fe–O"}], "optical_modes_by_where_symmetry_allows_them": {"Raman": "4A1g + 5Eg", "infrared": "7A2u + 9Eu", "neither Raman nor infrared": "2A1u + A2g"}}, "ground_state": {"method": "r²SCAN+U", "program": "dft", "energy_above_hull_meV_per_atom": 29, "magnetic_order": "ferromagnetic"}, "notes_on_the_results": {"notes": ["In r²SCAN+U the crystal has no gap, so any laser would be in resonance.", "A separate calculation of its harmonic spectrum, by frozen waves, found no imaginary mode at its own wavevectors.", "The remaining notes are on the crystal's structure and ground state.", "The ground state's Fermi level lies about 0.4 eV below a gap of about 0.7 eV, with 1 hole between them for every 15 atoms.", "The crystal comes out as a metal with its U, which suits insulators: a U favours moments, and an order of charges or orbitals that would open a gap can be missed."]}, "run_times": {"this_property": ["r²SCAN+U finite-difference Γ-point phonons with their ground state (15 atoms, 486 k-points, spin-polarised): 14 min on 16 vCPUs (Intel Xeon)."]}}